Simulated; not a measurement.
{"formula": "PbBiPuO6", "space_group": "P-31c", "property": "relaxed structure and formation energy", "method": {"name": "r²SCAN+U (U = 1 eV on Pu)", "program": "dft", "known_error": "On 18 oxides and halides of Np and Pu in our tests, each left out of the fit of its elements' energies, it missed measured formation enthalpies by 0.04 eV per atom on average, but, partly against estimated enthalpies, it put some halides 0.05 to 0.27 too low."}, "notes": ["A learned potential took the relaxation's first steps, and DFT finished it. No distortion of lower symmetry was looked for, except any that an order of spins or orbitals brings, so the crystal may be unstable against one.", "The values with spin–orbit coupling rest on a further run, with no atom moved and the spins started along c. All the others leave it out. Without spin–orbit coupling, the formation energy of a compound of Pb or Bi is probably too low.", "The hull is built from a list of measured and predicted phases of these elements, in the same method. Most of those were relaxed by a learned potential and then loosely by DFT, which in a few left the potential's cell as it was.", "The energies of the metals with a U, and of O₂, F₂ and Cl₂, each have a shift that is fitted to measured formation enthalpies.", "The density takes Pu's mass number as 244.", "The formation energy is relative to fcc Pb, rhombohedral Bi, Pu's fitted energy and O₂'s fitted energy.", "Our list of phases has no other structure of this formula, so none was compared.", "The moments on plutonium are the spins alone, without the orbital moment, which opposes the spin and is usually as large or larger. The real moments on plutonium, and their order, may be quite different, or they may vanish.", "Plutonium has no stable isotope, so this crystal is radioactive.", "Its gap is called direct or indirect in the zone of the magnetic cell, which is twice as large as the crystal's primitive cell and folds its bands.", "The formation energy isn't corrected for spin–orbit coupling.", "In our tests on NpO₂ and PuO₂, the gap in r²SCAN+U was 0.9 to 1.4 eV too narrow (against the measured gaps in McCleskey et al., J. Appl. Phys. 113, 013515, 2013).", "With spin–orbit coupling a gap in r²SCAN+U is usually too narrow, so it needn't be nearer the real one than the gap without.", "r²SCAN+U can choose the wrong magnetic order, or give one to a crystal that really has none."], "caution": "Some of these results are doubtful; see the notes after them.", "values": {"formation_energy_eV_per_atom": -1.78, "energy_above_hull_meV_per_atom": 178, "band_gap_eV": 1.7, "gap_is_direct": false, "least_direct_gap_eV": 1.72, "density_g_per_cm3": 8.49, "volume_Å3_per_atom": 16.44, "magnetic_order": "antiferromagnetic", "kind_of_order_is_decided_in_this_method": true, "net_moment_μB_per_formula_unit": 0.0, "band_gap_with_spin_orbit_eV": 1.43, "dimensions_of_bonding": 3, "is_polar": false, "nearest_neighbours_Å": {"Pu–O": 2.01, "Bi–O": 2.35, "Pb–O": 2.55}, "neighbours": {"Pb": "6 O at 2.55 Å [PbO₆ octahedron, angles 86 to 94°]", "Bi": "6 O at 2.35 Å [BiO₆ octahedron, angles 71 to 100°]", "Pu": "6 O at 2.01 Å [PuO₆ octahedron, angles 85 to 93°]", "O": "1 Pu at 2.01 Å, 1 Bi at 2.35 Å and 1 Pb at 2.55 Å"}, "shortest_distances_of_other_pairs_Å": {"Bi–Pu": 3.4}, "lowest_mixture_of_other_formulas": [{"formula": "BiO2", "space_group": "C2/c", "share_of_atoms": 0.333, "formation_energy_eV_per_atom": -1.199, "structure_is_from": "the Materials Project"}, {"formula": "PbO2", "space_group": "P4_2/mnm", "share_of_atoms": 0.333, "formation_energy_eV_per_atom": -1.063, "structure_is_from": "the Materials Project"}, {"formula": "PuO2", "space_group": "Fm-3m", "share_of_atoms": 0.333, "formation_energy_eV_per_atom": -3.613, "structure_is_from": "the Materials Project"}], "energy_above_that_mixture_meV_per_atom": 178}, "structure": {"cell": {"a": 5.89, "c": 9.848}, "sites": [["Pb", "2b", 0, 0, 0], ["Bi", "2c", "1/3", "2/3", 0.25], ["Pu", "2d", "2/3", "1/3", 0.25], ["O", "12i", 0.042, 0.3852, 0.6385]], "relaxed_in": "r²SCAN+U (U = 1 eV on Pu)", "before_relaxation": {"source": "a calculated one from the Alexandria database", "space_group": "P-31c", "cell": {"a": 5.912, "c": 10.141}, "sites": [["Pb", "2b", 0, 0, 0], ["Bi", "2c", "1/3", "2/3", 0.25], ["Pu", "2d", "2/3", "1/3", 0.25], ["O", "12i", 0.0416, 0.3845, 0.64]]}}, "notes_on_the_results": {"notes": ["Through its 6 O, Pb shares corners with 6 Bi and 6 Pu. Through its 6 O, Bi shares edges with 3 Pu, and corners with 6 Pb. Through its 6 O, Pu shares edges with 3 Bi, and corners with 6 Pb.", "Occupations of the f shells' natural orbitals, out of 1 for each spin, with U = 1 eV on Pu: Pu, majority 0.99, 0.52 × 2, 0.50, 0.26, 0.22 × 2 and minority 0.35, 0.34 × 2, 0.21, 0.19 × 2, 0.01. These 5f orbitals are found without spin–orbit coupling, which would mix them, so the real states are combinations of them.", "The electrons with a U may settle in several states, and this is the lowest that a search found in this cell.", "Its band edges weren't searched for again with spin–orbit coupling, so its gap with that may be too wide."]}, "run_times": {"relaxation_and_ground_state": ["The learned potential PET-OMat, first guess at the structure, which DFT may not use (18 atoms): 10 s on 4 vCPUs (AMD EPYC).", "r²SCAN+U single point, 8 runs: from 20 s (18 atoms, 48 k-points, light settings) to 1.7 min (36 atoms, 8 k-points, spin-polarised, light settings) on 4 vCPUs (Intel Xeon), summing to 7.2 min.", "r²SCAN+U single point, 8 runs (spin-polarised): from 31 s (36 atoms, 24 k-points, light settings) to 4.0 min (36 atoms, 96 k-points) on 16 vCPUs (Intel Xeon), summing to 9.2 min.", "r²SCAN+U search for the lowest filling of the orbitals, 2 runs (spin-polarised, light settings): 57 s (36 atoms, 4 k-points) and 3.5 min (18 atoms, 12 k-points) on 4 vCPUs (Intel Xeon).", "r²SCAN+U relaxation (18 atoms, 48 k-points, spin-polarised, 5 steps): 56 s on 16 vCPUs (Intel Xeon).", "r²SCAN+U single point with band energies, 4 runs (36 atoms, spin-polarised): from 94 s (12 k-points, bands at 15 k-points) to 8.2 min (96 k-points, bands at 69 k-points) on 16 vCPUs (Intel Xeon), summing to 19 min.", "r²SCAN+U+SOC single point with band energies (36 atoms, 12 k-points, bands at 15 k-points): 11 min on 16 vCPUs (Intel Xeon).", "Together these used 11 vCPU-hours."]}}